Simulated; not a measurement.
{"formula": "La3Ir2In3", "space_group": "C2/m", "property": "plasma frequency and Fermi velocity", "method": {"name": "r²SCAN", "program": "The DFT code and BoltzTraP2 26.3.1", "known_error": "In our tests on 28 metals, its plasma frequencies missed the measured ones by 13% in the median and were mostly too high, most of all in the magnets Fe and FeSn, at 1.7 and 2.6 times the measured."}, "notes": ["BoltzTraP2 interpolated the bands from 799 irreducible k-points. The sums over the Fermi surface are at 300 K, without spin–orbit coupling. The plasma frequency is Drude's, unscreened. All electrons are taken to have one mean free path λ, which isn't calculated. Correlations that make electrons heavier are left out."], "values": {"plasma_frequency_eV": 3.07, "rms_fermi_velocity_1e5_m_per_s": 4.58, "resistivity_times_mean_free_path_1e-16_ohm_m2": 25.3, "lowest_plasma_frequency_eV": 2.69, "highest_plasma_frequency_eV": 3.6, "resistivity_times_mean_free_path_along_best_axis_1e-16_ohm_m2": 19.2, "resistivity_times_mean_free_path_along_worst_axis_1e-16_ohm_m2": 32.0}, "structure": {"cell": {"a": 16.901, "b": 4.798, "c": 5.298, "beta": 100.69}, "sites": [["La", "2a", 0, 0, 0], ["La", "4i", 0.1682, 0, 0.5813], ["Ir", "4i", 0.2113, 0, 0.1041], ["In", "2d", 0, 0.5, 0.5], ["In", "4i", 0.3637, 0, 0.943]], "relaxed_in": "r²SCAN", "starting_structure": "a calculated one from the Alexandria database"}, "ground_state": {"method": "r²SCAN", "program": "dft", "energy_above_hull_meV_per_atom": 24, "magnetic_order": "none"}, "notes_on_the_results": {"notes": ["The plasma frequency is 3.60 eV at 17° from a, 2.85 at 17° from the normal to the ab plane and 2.69 along b, with a root mean square of 3.07. On their own k-mesh, these sums have 0.45 states per eV and atom at the Fermi level.", "The resistivity times λ is 19.2 × 10⁻¹⁶ Ω m² at 20° from a, 28.6 at 20° from the normal to the ab plane and 32.0 along b, with a harmonic mean of 25.3."]}, "run_times": {"this_property": ["r²SCAN single point with band energies, 5 runs (8 atoms, 240 k-points): from 13 s (bands at 112 k-points) to 18 s (bands at 799 k-points) on 16 vCPUs (AMD EPYC), summing to 74 s.", "BoltzTraP2, band interpolation and Boltzmann transport, 3 runs (8 atoms, 5 bands): from 3 s (266 irreducible k-points) to 6 s (799 irreducible k-points) on 4 vCPUs (AMD EPYC), summing to 13 s.", "Together these used 21 vCPU-minutes."]}}